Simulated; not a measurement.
{"material": "amorphous SiO₂/largely crystalline HfO₂ with an oxide layer of 50% B and 50% Ca", "family": "dipole layers between amorphous silica and largely crystalline hafnia", "design": {"dopant": "Ca", "codopant": "B", "share": 50}, "added_cations_1e14_per_cm2": {"B": 3.63, "Ca": 3.63}, "method": "Learned potentials made this structure. NEP89 quenched the two films, and PET-MAD relaxed them, and then, with every mass set to 25 u, melted the middle of the stack at 5000 K, held it at 3200 K for 4.5 ps, cooled it to 1400 K in 9 ps and then to 100 K, and relaxed it. r²SCAN at 500 eV (PAW, Γ point, dipole correction) then relaxed it for up to 12 steps, towards 0.12 eV/Å. Atoms tagged 0 stayed where the potentials put them, and those tagged 2 moved as one body. The undoped stacks' and crystalline oxides' values were calculated beforehand in the DFT code, with the same PAW files. A threshold shift is the vacuum step of a blank, which is the same stack with a layer of HfO₂, less this stack's.", "check_against_measurements": "This method missed its check: for six elements, differences between mean shifts were 0.32 V off, where 0.25 was allowed and predicting no change gives 0.44. That supports a large change's direction, and not its size. The other quantities are unchecked. No measured shift was compared for B. No measured shift was compared for Ca.", "limits": "There is no silicon channel, gate metal or fixed charge, and the layer was put at the interface by hand. The potentials have no explicit long-range electrostatics. PET-MAD's energies favour large dipoles more than r²SCAN's do, so it probably exaggerates differences between layers. The slab's free faces can set its gap. The melt's height is fixed by an assumed volume for each oxide, which the added thickness mostly repeats.", "note": "This is one small glass. Its step scatters from glass to glass by 0.6 to 1.2 V, depending on the layer, so only the mean of many is a prediction. A state's shares are as the DFT code divides it among the atoms, and another division would give other shares.", "zero_of_the_shifts": "The blank only adds HfO₂ to HfO₂, which should shift nothing, yet its vacuum step lies 0.26 ± 0.05 V from that of the stack with no layer, for an unknown cause. So the zero of these shifts is unsure by about that much, and those from the blank were mostly more negative than the measured ones.", "threshold_shift_of_all_cells_V": {"mean": -0.657, "standard_error": 0.076, "cells": 128, "mean_from_the_stack_with_no_layer": -0.392}, "r2SCAN": {"vacuum_step_hafnia_less_silica_eV": -1.11, "slab_gap_eV": 4.085, "highest_filled_state_shares": {"O": 0.93, "Si": 0.05, "Hf": 0.0, "B": 0.0, "Ca": 0.01}, "lowest_empty_state_shares": {"O": 0.39, "Si": 0.0, "Hf": 0.61, "B": 0.0, "Ca": 0.0}, "threshold_shift_V": -0.834, "largest_force_left_eV_per_angstrom": 0.476, "dopants": {"B": {"effective_coordination_number": 3.17, "oxygen_bond_angstrom": 1.392, "share_of_its_oxygens_on_Si": 0.54, "share_of_its_oxygens_on_Hf": 0.46}, "Ca": {"effective_coordination_number": 5.04, "oxygen_bond_angstrom": 2.324, "share_of_its_oxygens_on_Si": 0.56, "share_of_its_oxygens_on_Hf": 0.56}}, "Si_O_Si_bridges": 41, "oxygens_on_one_Si": 14, "O_O_bonds": 0}, "structure_from_the_learned_potentials": {"cell_angstrom": [10.5, 10.5, 28.0], "elements": "O O O O O Si Si O Si Si Si Si O O O O O O Si O O O Si O Si Si O Si Si O O O O O O Si O O O O Si O O O O Si Si Si O O O Si Si Si O O O O O O O Si O O O Si O O Si Si O O Hf Hf O Hf Hf O Hf O O O O O Hf O O O O Hf O O Hf Hf Hf Hf Hf O Hf O O Hf Hf O O O O O O O O Hf O O Hf O Hf O O O O O Hf O O Hf O O O O O Hf O O O O Hf O Hf O O O Hf O B B O O O O B O Ca O B Ca Ca O O O Ca O", "tags": "111000101010110100111100010011000101110011101011010100111101110001110000212121122211121111122121111122212111222222222221211111122122211121121222111111111111111111", "positions_angstrom": [[7.652, 0.48, 9.832], [1.289, 7.912, 9.525], [0.077, 7.898, 12.524], [3.056, 2.138, 5.13], [9.836, 2.84, 7.423], [6.588, 8.017, 8.38], [9.538, 7.91, 11.272], [6.633, 6.939, 7.176], [2.815, 8.247, 9.166], [5.746, 5.693, 6.688], [6.266, 3.381, 11.138], [9.728, 3.36, 5.868], [9.532, 9.206, 10.246], [2.968, 2.506, 14.198], [7.892, 8.933, 8.225], [9.929, 0.795, 11.982], [4.562, 0.267, 6.297], [6.863, 2.815, 7.363], [6.573, 7.374, 11.552], [1.423, 2.438, 12.077], [6.826, 2.025, 11.757], [6.463, 7.371, 9.892], [1.737, 2.535, 5.964], [1.404, 1.349, 7.04], [3.181, 6.99, 6.543], [0.777, 6.361, 9.775], [0.522, 5.616, 8.372], [4.098, 9.515, 7.164], [8.904, 0.29, 13.185], [3.22, 9.654, 12.626], [2.936, 9.624, 8.316], [5.341, 8.984, 8.053], [10.031, 4.957, 5.994], [9.667, 3.256, 10.937], [1.696, 6.51, 6.142], [0.122, 1.967, 11.131], [3.714, 8.341, 10.486], [3.706, 5.723, 13.218], [3.284, 7.019, 8.178], [5.412, 4.876, 8.049], [4.379, 9.379, 11.621], [0.55, 1.604, 9.594], [6.276, 6.064, 12.436], [1.871, 3.975, 6.732], [5.204, 3.882, 12.275], [6.883, 3.196, 5.768], [9.805, 4.668, 14.085], [1.403, 2.657, 13.752], [3.531, 8.483, 6.041], [5.746, 4.895, 14.857], [0.426, 2.668, 5.008], [5.223, 5.241, 13.356], [5.512, 3.273, 8.163], [0.095, 1.511, 7.995], [9.791, 6.569, 10.384], [8.087, 7.726, 11.923], [1.806, 5.707, 10.795], [0.916, 4.256, 13.892], [6.562, 4.777, 5.639], [5.271, 0.082, 10.948], [7.587, 10.245, 12.401], [8.71, 9.998, 9.084], [9.449, 0.382, 7.898], [4.343, 6.039, 5.963], [8.344, 2.953, 5.16], [6.81, 0.511, 11.216], [5.437, 3.032, 9.769], [5.542, 8.411, 12.209], [0.892, 5.282, 6.834], [4.426, 1.811, 5.921], [4.299, 2.592, 7.344], [5.72, 2.302, 5.073], [7.239, 1.929, 22.562], [0.225, 3.476, 18.833], [1.986, 0.785, 22.981], [0.215, 8.344, 18.726], [3.738, 1.935, 22.562], [7.326, 9.683, 17.372], [8.866, 0.465, 17.739], [1.983, 6.039, 22.989], [0.235, 3.188, 20.983], [8.986, 8.478, 22.931], [4.217, 7.129, 16.484], [9.252, 1.574, 16.238], [3.674, 8.043, 18.96], [5.49, 0.785, 22.985], [3.826, 4.492, 17.241], [9.52, 6.038, 14.895], [8.434, 1.593, 14.033], [7.372, 3.204, 18.849], [4.029, 1.322, 18.244], [0.233, 5.714, 21.175], [3.734, 7.189, 22.559], [2.148, 0.37, 17.641], [8.986, 9.846, 21.453], [5.55, 5.626, 17.18], [7.196, 8.218, 18.783], [5.502, 4.073, 19.224], [9.003, 5.918, 17.322], [8.952, 9.581, 19.356], [8.984, 6.037, 22.992], [0.235, 1.932, 22.562], [5.487, 9.85, 21.456], [2.642, 0.817, 15.802], [5.486, 6.041, 22.989], [0.305, 1.792, 14.479], [10.182, 7.566, 16.806], [1.932, 7.175, 18.526], [7.238, 0.464, 21.164], [5.485, 3.227, 22.936], [8.987, 3.223, 22.945], [1.985, 9.852, 21.453], [1.982, 8.48, 22.925], [0.235, 8.44, 20.972], [7.236, 7.186, 22.561], [0.235, 0.467, 21.167], [8.985, 4.596, 21.47], [7.245, 3.186, 20.983], [5.482, 8.481, 22.931], [5.461, 9.517, 19.177], [3.736, 8.441, 20.973], [1.993, 4.382, 19.419], [10.298, 7.94, 14.657], [1.641, 7.571, 14.808], [2.077, 9.618, 19.354], [3.578, 3.247, 18.773], [0.26, 10.066, 17.538], [7.24, 8.436, 20.975], [3.735, 5.713, 21.176], [6.836, 1.663, 17.655], [3.739, 0.467, 21.169], [5.486, 4.601, 21.467], [1.988, 3.226, 22.937], [9.032, 7.102, 18.971], [8.918, 4.533, 19.281], [0.165, 4.728, 17.293], [0.234, 7.188, 22.559], [9.146, 3.549, 15.025], [5.457, 0.197, 17.225], [8.984, 0.78, 22.983], [9.146, 2.03, 18.966], [7.238, 5.713, 21.175], [1.983, 4.599, 21.465], [3.738, 3.189, 20.98], [3.541, 1.612, 15.17], [4.381, 8.481, 16.321], [9.038, 4.751, 12.663], [9.475, 9.701, 14.212], [4.866, 1.587, 15.538], [7.56, 4.307, 10.858], [9.47, 2.103, 14.966], [7.192, 6.943, 17.139], [2.041, 6.014, 16.462], [5.358, 6.871, 18.882], [8.778, 4.123, 11.485], [2.968, 4.202, 11.712], [2.389, 7.528, 12.649], [7.288, 4.396, 17.186], [5.312, 9.224, 15.761], [3.583, 9.25, 17.272], [6.827, 2.872, 15.299], [1.638, 2.167, 18.277]]}, "structure_after_r2SCAN": {"cell_angstrom": [10.5, 10.5, 28.0], "elements": "O O O O O Si Si O Si Si Si Si O O O O O O Si O O O Si O Si Si O Si Si O O O O O O Si O O O O Si O O O O Si Si Si O O O Si Si Si O O O O O O O Si O O O Si O O Si Si O O Hf Hf O Hf Hf O Hf O O O O O Hf O O O O Hf O O Hf Hf Hf Hf Hf O Hf O O Hf Hf O O O O O O O O Hf O O Hf O Hf O O O O O Hf O O Hf O O O O O Hf O O O O Hf O Hf O O O Hf O B B O O O O B O Ca O B Ca Ca O O O Ca O", "tags": "111000101010110100111100010011000101110011101011010100111101110001110000212121122211121111122121111122212111222222222221211111122122211121121222111111111111111111", "positions_angstrom": [[7.55, 0.532, 9.787], [1.248, 7.966, 9.454], [0.031, 8.039, 12.346], [3.056, 2.138, 5.13], [9.836, 2.84, 7.423], [6.588, 8.017, 8.38], [9.464, 8.057, 11.157], [6.633, 6.939, 7.176], [2.794, 8.255, 9.153], [5.746, 5.693, 6.688], [6.198, 3.473, 11.042], [9.728, 3.36, 5.868], [9.525, 9.399, 10.226], [2.804, 2.828, 13.884], [7.892, 8.933, 8.225], [9.714, 1.12, 11.948], [4.562, 0.267, 6.297], [6.863, 2.815, 7.363], [6.535, 7.496, 11.509], [1.182, 2.806, 11.899], [6.831, 2.171, 11.708], [6.417, 7.394, 9.869], [1.737, 2.535, 5.964], [1.404, 1.349, 7.04], [3.181, 6.99, 6.543], [0.654, 6.457, 9.726], [0.522, 5.616, 8.372], [4.098, 9.515, 7.164], [8.808, 0.515, 13.189], [3.157, 9.8, 12.567], [2.936, 9.624, 8.316], [5.341, 8.984, 8.053], [10.031, 4.957, 5.994], [9.44, 3.314, 10.479], [1.696, 6.51, 6.142], [-0.041, 2.158, 10.985], [3.664, 8.392, 10.485], [3.577, 5.858, 12.804], [3.284, 7.019, 8.178], [5.412, 4.876, 8.049], [4.321, 9.493, 11.589], [0.564, 1.625, 9.568], [6.259, 6.168, 12.351], [1.871, 3.975, 6.732], [5.148, 3.979, 12.169], [6.883, 3.196, 5.768], [9.616, 4.941, 13.733], [1.227, 3.034, 13.563], [3.531, 8.483, 6.041], [5.46, 5.076, 14.611], [0.426, 2.668, 5.008], [5.056, 5.403, 13.099], [5.512, 3.273, 8.163], [0.095, 1.511, 7.995], [9.634, 6.757, 10.191], [8.032, 7.915, 11.854], [1.592, 5.785, 10.803], [0.755, 4.61, 13.788], [6.562, 4.777, 5.639], [5.202, 0.22, 10.92], [7.497, 10.418, 12.425], [8.642, 10.069, 9.054], [9.449, 0.382, 7.898], [4.343, 6.039, 5.963], [8.344, 2.953, 5.16], [6.746, 0.632, 11.193], [5.311, 3.013, 9.75], [5.507, 8.537, 12.145], [0.892, 5.282, 6.834], [4.426, 1.811, 5.921], [4.299, 2.592, 7.344], [5.72, 2.302, 5.073], [6.881, 2.034, 21.987], [-0.174, 3.401, 18.15], [1.628, 0.891, 22.407], [-0.089, 8.464, 18.224], [3.38, 2.041, 21.987], [7.049, 9.803, 16.81], [8.568, 0.597, 17.235], [1.625, 6.144, 22.415], [-0.122, 3.294, 20.408], [8.628, 8.584, 22.356], [3.96, 7.231, 15.877], [9.434, 2.302, 16.351], [3.365, 8.17, 18.405], [5.133, 0.89, 22.41], [3.52, 4.598, 16.739], [9.196, 6.319, 14.392], [8.299, 1.619, 14.286], [7.012, 3.256, 18.312], [3.772, 1.427, 17.642], [-0.124, 5.82, 20.6], [3.376, 7.294, 21.984], [1.859, 0.444, 17.037], [8.629, 9.952, 20.878], [5.237, 5.746, 16.639], [6.859, 8.336, 18.225], [5.164, 4.12, 18.706], [8.642, 5.969, 16.966], [8.64, 9.733, 18.771], [8.626, 6.142, 22.417], [-0.122, 2.037, 21.988], [5.13, 9.955, 20.882], [2.454, 0.936, 15.23], [5.128, 6.146, 22.414], [0.14, 2.161, 14.307], [9.889, 7.601, 16.444], [1.632, 7.284, 18.069], [6.881, 0.569, 20.589], [5.128, 3.333, 22.362], [8.629, 3.329, 22.37], [1.627, 9.958, 20.878], [1.625, 8.586, 22.35], [-0.123, 8.546, 20.397], [6.879, 7.291, 21.987], [-0.123, 0.572, 20.592], [8.628, 4.701, 20.895], [6.888, 3.292, 20.408], [5.124, 8.587, 22.356], [5.14, 9.658, 18.605], [3.379, 8.546, 20.398], [1.59, 4.416, 18.825], [10.161, 8.1, 14.454], [1.492, 7.72, 14.622], [1.737, 9.743, 18.772], [3.219, 3.326, 18.245], [-0.055, 10.163, 16.935], [6.883, 8.541, 20.4], [3.377, 5.819, 20.601], [6.641, 1.77, 16.962], [3.382, 0.572, 20.594], [5.128, 4.707, 20.892], [1.63, 3.332, 22.362], [8.663, 7.222, 18.554], [8.569, 4.58, 18.698], [-0.155, 4.864, 16.798], [-0.124, 7.293, 21.984], [8.86, 3.828, 14.614], [5.182, 0.311, 16.625], [8.627, 0.886, 22.408], [8.686, 1.999, 18.656], [6.88, 5.818, 20.6], [1.625, 4.705, 20.891], [3.38, 3.294, 20.405], [3.356, 1.78, 14.687], [4.066, 8.584, 15.733], [9.112, 4.867, 12.215], [9.51, 9.92, 14.094], [4.681, 1.72, 14.995], [7.398, 4.448, 10.618], [9.377, 2.492, 14.932], [6.906, 7.054, 16.624], [1.736, 6.008, 16.119], [5.038, 7.026, 18.337], [8.674, 4.239, 11.106], [2.951, 4.275, 11.323], [2.268, 7.667, 12.509], [6.961, 4.503, 16.705], [4.991, 9.352, 15.178], [3.267, 9.331, 16.692], [6.544, 3.051, 14.859], [1.4, 2.193, 17.783]]}, "run_times": ["melt and quench of 2 cells with the learned potential PET-MAD, 64 runs (162 atoms): 2,116 to 6,489 s each on 4 vCPUs (AMD EPYC, Intel Xeon).", "r²SCAN relaxation, 128 runs (162 atoms): 113 to 1,052 s each on 16 vCPUs (AMD EPYC, Intel Xeon).", "HSE06 single point, 4 runs (162 atoms): 430 to 796 s each on 16 vCPUs (AMD EPYC, Intel Xeon)."]}